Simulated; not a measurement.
{"formula": "Sr3AlAs3", "space_group": "Cmce", "property": "Seebeck coefficient against doping and temperature", "of": {"carriers": "electrons"}, "method": {"name": "Boltzmann equation at a constant relaxation time, on r²SCAN's bands with spin–orbit coupling and without rVV10", "program": "The DFT code and BoltzTraP2 26.3.1", "known_error": "In our only tests with gaps over 1 eV in r²SCAN, on three oxides and TiCoSb, whose gaps reach 2.2 eV, it fell short of all 14 measured coefficients, typically by a third. Our checks add no k-points between the lines that a note describes, so a value can occasionally be off by several times what they show, above all where many bands cross near an edge, as in a supercell."}, "notes": ["Each mass is that of one parabolic band with as many electrons and the same conductivity or Seebeck coefficient.", "The values without an axis are for grains of all orientations side by side.", "While one sign of carrier conducts, the coefficient depends on how the relaxation time changes with energy, and not on its length. The second set of values has scattering in proportion to the density of states, which in doped crystals missed measurements by more, nearly always falling short, and sometimes had the wrong sign.", "Doping only moves the Fermi level in the static crystal's bands, which is crude at 10²¹ per cm³. Phonon drag and polarons are left out, and whether the crystal can be so doped or so heated isn't calculated.", "The remaining notes are on the crystal's structure and ground state.", "The gap in r²SCAN+rVV10 is typically 20 to 30% too narrow, by our tests."], "caution": "The crystal's structure or ground state is in some doubt; see the notes after the results.", "structure": {"cell": {"a": 19.129, "b": 6.564, "c": 12.688}, "sites": [["Sr", "8f", 0, 0.174, 0.1512], ["Sr", "16g", 0.1769, 0.1877, 0.8687], ["Al", "8d", 0.4153, 0, 0], ["As", "8f", 0, 0.2096, 0.3976], ["As", "16g", 0.1586, 0.2042, 0.6201]], "relaxed_in": "r²SCAN+rVV10", "starting_structure": "a measured one from the Crystallography Open Database"}, "values": {"net_doping_per_cm3": [1e+18, 1e+19, 1e+20, 1e+21], "seebeck_coefficient_microvolt_per_K": {"300 K": [-422, -230, -81, -35], "600 K": [-522, -327, -155, -65], "900 K": [-591, -396, -215, -89]}, "seebeck_coefficient_with_scattering_by_density_of_states_microvolt_per_K": {"300 K": [-371, -182, -40, -17], "600 K": [-456, -261, -86, -26], "900 K": [-511, -314, -130, -34]}, "seebeck_coefficient_by_axis_microvolt_per_K": {"a": {"300 K": [-418, -226, -70, -46], "600 K": [-506, -310, -132, -76], "900 K": [-570, -375, -194, -99]}, "b": {"300 K": [-426, -234, -86, -33], "600 K": [-528, -332, -158, -65], "900 K": [-595, -400, -217, -95]}, "c": {"300 K": [-421, -230, -84, -34], "600 K": [-527, -332, -164, -60], "900 K": [-599, -404, -222, -81]}}, "conductivity_over_relaxation_time_1e18_per_ohm_m_s": {"300 K": [0.047, 0.47, 4.2, 28], "600 K": [0.042, 0.42, 3.8, 27], "900 K": [0.037, 0.37, 3.5, 26]}, "conductivity_over_relaxation_time_by_axis_1e18_per_ohm_m_s": {"a": {"300 K": [0.036, 0.35, 2.9, 13], "600 K": [0.029, 0.29, 2.4, 14], "900 K": [0.024, 0.23, 2.1, 14]}, "b": {"300 K": [0.047, 0.47, 4.4, 28], "600 K": [0.044, 0.43, 4.1, 28], "900 K": [0.039, 0.39, 3.7, 28]}, "c": {"300 K": [0.059, 0.58, 5.2, 42], "600 K": [0.054, 0.53, 5.0, 40], "900 K": [0.049, 0.49, 4.6, 37]}}, "undoped_seebeck_coefficient_microvolt_per_K": {"600 K": -461, "900 K": -402}, "undoped_seebeck_coefficient_with_scattering_by_density_of_states_microvolt_per_K": {"600 K": -908, "900 K": -651}, "undoped_seebeck_coefficient_by_axis_microvolt_per_K": {"a": {"600 K": -607, "900 K": -462}, "b": {"600 K": -504, "900 K": -389}, "c": {"600 K": -360, "900 K": -385}}, "undoped_conductivity_over_relaxation_time_1e18_per_ohm_m_s": {"600 K": 2.3e-05, "900 K": 0.0026}, "undoped_conductivity_over_relaxation_time_by_axis_1e18_per_ohm_m_s": {"a": {"600 K": 1.5e-05, "900 K": 0.0016}, "b": {"600 K": 2.4e-05, "900 K": 0.0027}, "c": {"600 K": 3.2e-05, "900 K": 0.0035}}, "undoped_carriers_of_each_sign_per_cm3": {"600 K": 390000000000000.0, "900 K": 5.2e+16}, "fermi_level_above_the_conduction_band_bottom_eV": {"300 K": [-0.06, 0.0, 0.12, 0.39], "600 K": [-0.18, -0.06, 0.1, 0.39], "900 K": [-0.33, -0.15, 0.05, 0.37]}, "conductivity_mass_in_electron_masses": {"300 K": [0.6, 0.6, 0.68, 1.0], "600 K": [0.67, 0.67, 0.74, 1.0], "900 K": [0.76, 0.76, 0.81, 1.1]}, "seebeck_mass_in_electron_masses": {"300 K": [0.57, 0.58, 0.61, 1.2], "600 K": [0.63, 0.63, 0.69, 1.1], "900 K": [0.72, 0.73, 0.78, 1.1]}, "highest_power_factor_over_relaxation_time_1e10_W_per_m_K2_s": {"300 K": 3.6, "600 K": 12, "900 K": 22}, "doping_at_that_power_factor_per_cm3": {"300 K": 8e+20, "600 K": 7e+20, "900 K": 6e+20}, "seebeck_coefficient_at_that_power_factor_microvolt_per_K": {"300 K": -40, "600 K": -78, "900 K": -111}, "with_a_coefficient_of_at_least_100_microvolt_per_K": {"highest_power_factor_over_relaxation_time_1e10_W_per_m_K2_s": {"300 K": 3.0, "600 K": 11}, "doping_at_that_power_factor_per_cm3": {"300 K": 4e+19, "600 K": 3e+20}, "seebeck_coefficient_at_that_power_factor_microvolt_per_K": {"300 K": -135, "600 K": -101}}, "gap_of_these_bands_eV": 1.25}, "ground_state": {"method": "r²SCAN+rVV10", "program": "dft", "energy_above_hull_meV_per_atom": 0, "magnetic_order": "none"}, "notes_on_the_results": {"notes": ["The bands have a gap of 1.25 eV, against a gap of 1.30 eV without spin–orbit coupling.", "The sums count the calculated bands' states within 1.2 eV of the band edges, with BoltzTraP2's limit on the Fermi function's argument (fd._FD_XMAX) set to 60. For the second set, our script finds the mean squared velocity at each energy in bins of 0.005 meV, on up to eight randomly shifted k-meshes.", "BoltzTraP2 interpolated the bands from 414 k-points that symmetry leaves distinct, and misses further points near the edges by about 1 meV. The crystal's lattice planes lie up to 12.7 Å apart, so each k-point near a band edge was put on a line of 16 across the zone, at right angles to those planes. As a check, the sums were repeated with lines of half as many, and with a Fourier series that is smoother from one line to the next, each time with other random shifts. That changes the given tables of Seebeck coefficients and conductivities by 3% or less, with a coefficient's size taken as at least 86 μV/K and at most 500.", "The undoped values hang on the gap, and the coefficient above all on the assumption that electrons and holes have the same relaxation time. At 600 and 900 K they hold only for a perfect crystal, since a real one's defects can outnumber so few carriers. At 300 K so few carriers cross the gap that they aren't given.", "The highest power factor is sought among the dopings of 10¹⁷ to 10²¹ per cm³ that give the coefficient the carriers' own sign, and leave the Fermi level within 0.5 eV of the gap. At 300 and 600 K its coefficient is under 100 μV/K in size, so the carriers' own conduction of heat would leave a poor thermoelectric.", "The remaining notes are on the crystal's structure and ground state.", "Learned potentials relaxed some other structures of this formula and put them higher, and DFT didn't calculate them, so one may still be lower."]}, "run_times": {"this_property": ["r²SCAN single point (28 atoms, 12 k-points): 18 s on 4 vCPUs (AMD EPYC).", "r²SCAN single point (28 atoms, 48 k-points): 16 s on 16 vCPUs (AMD EPYC).", "r²SCAN single point with band energies (28 atoms, 12 k-points, bands at 31 k-points): 17 s on 16 vCPUs (AMD EPYC).", "r²SCAN single point with band energies (28 atoms, 12 k-points, bands at 4 k-points): 22 s on 4 vCPUs (AMD EPYC).", "r²SCAN+SOC single point with band energies, 3 runs (28 atoms, 12 k-points): from 53 s (bands at 17 k-points) to 93 s (bands at 59 k-points) on 16 vCPUs, summing to 3.6 min.", "r²SCAN+SOC single point with band energies, 3 runs (28 atoms, 12 k-points, bands at 111 k-points): 4.4 to 11 min each on 16 vCPUs (Intel Xeon), summing to 24 min.", "BoltzTraP2, band interpolation and Boltzmann transport, 3 runs (28 atoms, 23 bands): from 9 s (220 irreducible k-points) to 17 s (414 irreducible k-points) on 4 vCPUs (AMD EPYC), summing to 42 s.", "Together these used 7.5 vCPU-hours."]}}